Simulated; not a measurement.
{"formula": "YRhTe", "space_group": "F-43m", "property": "infrared spectrum", "method": {"name": "r²SCAN, from the harmonic vibrations at Γ and the Born charges", "program": "dft", "known_error": "In our tests of r²SCAN on 200 measured infrared and Raman lines of 41 crystals, half of the frequencies were within 1.6% and nine in ten within 7%, soft ones worst, but no intensity was compared with a measurement."}, "notes": ["By symmetry, the optical modes are 2T2, seen in both Raman and infrared spectra.", "Only a few kinds of bond are examined in naming a mode's motion, so it may also stretch others.", "The lines are at their harmonic, transverse frequencies. Stability away from Γ wasn't calculated. Intensities are areas, averaged over directions and for a mole of the formula as it's written. A relative one has the largest as 100. Only the main shares of the kinetic energy are given.", "The values leave out spin–orbit coupling."], "caution": "The crystal's structure or ground state is in some doubt; see the notes after the results.", "values": {"infrared_active_lines": 2, "strongest_line_cm-1": 184, "its_intensity_km_per_mol": 347, "total_intensity_km_per_mol": 462, "highest_polar_longitudinal_frequency_cm-1": 200, "lines": [{"frequency_cm-1": 136, "symmetry": "T2", "relative_intensity": 33, "raman_active": true, "kinetic_energy": "Rh 52%, Te 48%", "motion": "stretches Rh–Te"}, {"frequency_cm-1": 184, "symmetry": "T2", "relative_intensity": 100, "raman_active": true, "kinetic_energy": "Y 72%, Rh 16%"}]}, "structure": {"cell": {"a": 6.501}, "sites": [["Y", "4a", 0, 0, 0], ["Rh", "4c", 0.25, 0.25, 0.25], ["Te", "4b", 0.5, 0.5, 0.5]], "relaxed_in": "r²SCAN", "starting_structure": "a calculated one from the Alexandria database"}, "ground_state": {"method": "r²SCAN", "program": "dft", "energy_above_hull_meV_per_atom": 0, "magnetic_order": "none"}, "notes_on_the_results": {"notes": ["The Born charges, as means over directions and each element's atoms, are 2.65 for Y, −2.84 for Rh and 0.18 for Te. A flat surface's strongest phonon polariton, at which the permittivity is −1, lies at 199 cm⁻¹.", "The remaining notes are on the crystal's structure and ground state.", "Without spin–orbit coupling, a narrow gap in r²SCAN of a compound of Sb, Te, Hg or Tl can be too wide as well as too narrow."]}, "run_times": {"this_property": ["r²SCAN DFPT Γ-point phonons, permittivity and Born charges with their ground state (3 atoms, 8×8×8 k-mesh, 14×14×14 k-mesh for the density and further k-points of its own for the field's response): 41 s on 4 vCPUs (AMD EPYC)."]}}